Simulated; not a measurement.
{"formula": "CaWO4", "space_group": "I4_1/a", "property": "point defect", "of": {"defect": "interstitial Ca"}, "method": {"name": "r²SCAN supercell at one k-point, searched from several starting structures in PBEsol, relaxed in VASP, given its energies by single points in our DFT code, corrected for its size, and set against HSE06's band edges", "program": "VASP 6.6.1 for the supercells' structures, with our DFT code for their energies, our DFT code for the band edges and the permittivity, and pydefect 0.10.1 for the correction", "known_error": "This sort of defect wasn't checked systematically, but donors' levels deeper than 0.1 eV were 0.4 eV from measured ones on average, and anion vacancies' 0.6 eV; formation energies were 0.5 eV off for Schottky and Frenkel pairs, nearly all in halides, and a like calculation of neutral oxygen vacancies was 0.8 eV off. All those tests but the oxygen vacancies' had VASP's energies for the supercells, and not our DFT code's. The cells weren't relaxed again in our DFT code, which would usually change the energies only slightly. A capture's relaxation and emission peak are more sensitive to that."}, "notes": ["Charges from +2 to −2 were calculated, in a supercell of 60 atoms whose images lie 10.0 Å apart. There, at one mean-value k-point, away from Γ, VASP relaxed 13 defect structures with PBEsol, and then, with r²SCAN, the best at each charge that the defect held. A relaxation stops, often at its first step in the second functional, once it is predicted to gain under 4 meV more in the first or 8 meV in the second, and that gain is counted. One that runs out of steps may have up to 50 meV left. The size correction (after Kumagai and Oba) uses a static permittivity of 9.3 to 10.9 by axis.", "Each charge's spin was chosen in PBEsol, at a k-point that splits degenerate levels, so a higher one may be the true one. Only its likeliest places were calculated, so a lower one may have been missed. Only the nearest neighbours are listed, so longer bonds may be left out. In such a compound of W, HSE06's gap may be too wide as well as too narrow, and the levels' depths err with it. The edges' error also passes into the formation energies of charged states, and of those with a shallow or localised carrier.", "The remaining notes are on the crystal's structure and ground state.", "In a wide-gap oxide of Ti, V, Nb, Ta, Mo or W, the gap in r²SCAN is typically 0 to 15% below the measured edge of absorption, by our tests."], "caution": "Some of these results are doubtful; see the notes after them.", "structure": {"origin_choice": 2, "cell": {"a": 5.243, "c": 11.342}, "sites": [["Ca", "4a", 0, 0.25, 0.125], ["W", "4b", 0, 0.25, 0.625], ["O", "16f", 0.1533, 0.0086, 0.711]], "relaxed_in": "r²SCAN", "starting_structure": "a measured one from the Crystallography Open Database"}, "values": {"host_band_gap_eV": 5.69, "stable_charges": [2, 1, 0], "further_charges_may_be_stable": true, "transition_levels": [{"charges": "+2/+1", "above_valence_band_eV": 3.99, "below_conduction_band_eV": 1.69}, {"charges": "+1/0", "above_valence_band_eV": 4.68, "below_conduction_band_eV": 1.01}], "formation_energy_with_fermi_level_at_valence_band_top_eV": {"+2": -3.49, "+1": 0.5, "0": 5.18}, "formation_energy_with_fermi_level_in_mid_gap_eV": 2.2, "growth_for_these_energies": {"favours_the_defect": "most", "chemical_potentials_from_elements_at_0_K_eV": {"Ca": -3.14}, "in_equilibrium_with": ["elemental W", "solid Ca₃WO₆ from the Materials Project"]}, "opposite_growth": {"chemical_potentials_from_elements_at_0_K_eV": {"Ca": -6.9}, "in_equilibrium_with": ["O₂ gas at 1000 K and 1 bar", "solid WO₃ from the Materials Project"], "adds_to_formation_energy_eV": 3.76}, "unpaired_electrons": {"+2": 0, "+1": 1, "0": 2}, "capture_of_a_carrier": {"charge_before": 1, "captures": "hole", "zero_phonon_line_eV": 3.99, "relaxation_energy_eV": 0.9, "mean_phonon_energy_meV": null, "huang_rhys_factor": null, "classical_barrier_to_nonradiative_capture_eV": null, "emission_peak_if_radiative_eV": 3.09, "emission_width_at_300_K_eV": 0.66}}, "ground_state": {"method": "r²SCAN", "program": "our DFT code", "energy_above_hull_meV_per_atom": 0, "magnetic_order": "none"}, "notes_on_the_results": {"notes": ["Aligned by the mean electrostatic potential, HSE06's valence-band top lies 0.70 eV below r²SCAN's, and its conduction-band bottom 0.45 eV above r²SCAN's, whose gap is 4.53 eV with the supercell's settings. These values leave out spin–orbit coupling, which narrows the ground state's gap by 0.04 eV. Unless it is said below, a deep level stays put while those edges move, so its depth changes by that edge's shift.", "The formation energies and levels are from single points in our DFT code with r²SCAN, at the same k-point, on the structures that VASP relaxed: the perfect cell's and the defect's at charges of +2, +1, 0, −1 and −2. The elements' energies are our DFT code's too, as the chemical potentials are. The structures, the spins, the orbitals that decide which states count and the relaxation that follows a capture are VASP's. So are r²SCAN's own gap and band edges above, and the energy by which the perfect crystal traps a carrier, which therefore compares only roughly with the energies here.", "At a charge of +2, it has 6 O at 2.18 to 2.28 Å. At a charge of +1, with one unpaired electron and 74% of the atoms' spin on one W, it has 6 O at 2.22 to 2.28 Å. At a charge of 0, with two unpaired electrons and 77% of the atoms' spin on three W, it has 6 O at 2.25 Å. At a charge of −1, with one unpaired electron and 82% of the atoms' spin on three W, it has 6 O at 2.26 to 2.28 Å.", "From its element at 0 K, whatever else that would form, it costs 3.14 eV less.", "At a charge of +1 the defect can capture a hole from the valence-band top, which frees 3.99 eV. The atoms then move, and give 0.90 eV to phonons, so the emission peaks at 3.09 eV. Of that relaxation, 0.31 eV is the correction for the cell's size, mostly for the ions' polarisation beyond it. The motion and its forces are only those within the cell. By the forces that set off that motion, the phonons' mean energy is 80 meV, and so the Huang–Rhys factor is 11. That makes the band 0.63 eV wide at half its height in the cold, and 0.66 eV at 300 K. The two states' parabolas cross 2.6 eV up, which is the classical barrier to capture without light. Any error in HSE06's gap passes into these energies. The atoms' path between the two charges isn't known, so the phonons' energy, the Huang–Rhys factor and the barrier can't be trusted. The hole is taken from its band's edge, though by this method it first traps itself in this crystal, by 0.45 eV, which would lower the zero-phonon line by as much. In our tests in GaN, this method's emission peaks were 0.15 to 0.9 eV too low.", "At a charge of −1 the defect has more electrons than its kind usually holds. The extra electrons may be trapped on the host's atoms beside it, and no run shows whether they would be lower if trapped far away.", "At a charge of −1, but for the move of the conduction-band bottom to HSE06's, electrons are bound hardly more deeply than in the perfect crystal, if at all, and may lie on the host. So that charge isn't counted. Whether a charge more negative than 0 is stable isn't known, since that turns on an energy that this method can't give.", "These numbers aren't settled, and are only for information. With the Fermi level at the valence-band top, the formation energy came out at 10.09 eV at a charge of −1 and 16.29 eV at −2. Counted from the valence-band top, the runs put the level (0/−1) at 4.91 eV.", "O₂ is taken as no richer than at 1000 K and 1 bar, and all else is at 0 K. With the Fermi level less than 1.74 eV above the valence-band top its energy is below zero, so it would form until it had pushed the Fermi level back.", "The remaining notes are on the crystal's structure and ground state.", "An estimate puts this formula's other structure higher. It rests on a stored DFT result in our DFT code's r²SCAN+rVV10, shifted by a fit to the scale of our DFT code's r²SCAN. Only the shift depends on a structure that a learned potential relaxed."]}, "run_times": {"this_property": ["Our DFT code, r²SCAN single point, 7 runs: from 6 s (12 atoms, 75 k-points) to 77 s (61 atoms, 1 k-point, spin-polarised) on 4 vCPUs, summing to 4.4 min.", "Our DFT code, HSE06 single point with band energies (12 atoms, 32 k-points, bands at 1 k-point): 16 s on 16 vCPUs (AMD EPYC).", "Our DFT code, r²SCAN single point with band energies (12 atoms, 128 k-points, bands at 4 k-points): 9 s on 4 vCPUs (AMD EPYC).", "Our DFT code, r²SCAN DFPT Γ-point phonons, permittivity and Born charges with their ground state (12 atoms, 75 k-points, further k-points of its own for the field's response): 15 s on 16 vCPUs (AMD EPYC).", "pydefect, finite-size charge corrections, 16 runs: 2 to 4 s each on 4 vCPUs, summing to 36 s.", "Its runs, timed or not, include those on the perfect crystal, and any on an element, but not those behind its hull of competing phases."]}}